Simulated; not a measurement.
{"formula": "Hf2TiCu4Si4", "space_group": "Immm", "property": "Bader charges", "method": {"name": "r²SCAN, with Bader's analysis of the density", "program": "our DFT code", "known_error": "In our tests on over 100 crystals, our DFT code's and VASP's mean charges of an element differed by 0.01 e in the median, and by about 0.3 e at most, in perchlorates, where our DFT code's match a calculation with all the electrons."}, "notes": ["Sites are numbered by element in the order of the structure's list, and are given only where an element's atoms differ by 0.05 e or more.", "A Bader charge is not an oxidation state: in a salt it's usually smaller, and in an alloy it also counts how the atoms share the space.", "Our own script averages the atoms' charges, and gives any maximum of the density on a bond between two like atoms of a non-metal or metalloid to those atoms.", "Electrons between the atoms, as in an electride, count as an atom's unless the density has a maximum there.", "The values leave out spin–orbit coupling."], "values": {"mean_charges_e": {"Hf": 1.6, "Ti": 1.35, "Cu": -0.45, "Si": -0.69}, "charges_of_unlike_sites_e": {"Si1": -0.97, "Si2": -0.41}, "mean_basin_volumes_Å3": {"Hf": 13.4, "Ti": 11.3, "Cu": 12.9, "Si": 16.7}}, "structure": {"cell": {"a": 3.892, "b": 6.258, "c": 12.853}, "sites": [["Hf", "4i", 0, 0, 0.3763], ["Ti", "2b", 0, 0.5, 0.5], ["Cu", "8l", 0, 0.1947, 0.1714], ["Si", "4g", 0, 0.3022, 0], ["Si", "4j", 0.5, 0, 0.2118]], "relaxed_in": "r²SCAN", "starting_structure": "a calculated one from the Open Quantum Materials Database"}, "ground_state": {"method": "r²SCAN", "program": "our DFT code", "energy_above_hull_meV_per_atom": 23, "magnetic_order": "none"}, "run_times": {"this_property": ["Our DFT code, r²SCAN single point with Bader charges (11 atoms, 648 k-points): 18 s on 16 vCPUs (AMD EPYC)."]}}